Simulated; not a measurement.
{"fragment": "MoOBr", "formula": "MoOBr", "covered_by": "O*, 15 in the cell, or 12.1 a nm²", "face": "tetragonal MoSi₂(112)", "about": "Part of a network of reactions for the thermal atomic layer deposition of MoSi2 on itself. The slab was cut from the crystal at rev-vdW-DF2's lattice (a = 3.215, c = 7.867 Å), and is 8.3 Å thick, with its lowest 57% of atoms held and Si outermost. In rev-vdW-DF2 it had the lowest surface energy of 19 endings of 9 low-index faces that aren't polar, each in its smallest cell, at chemical potentials midway between those of the film's equilibria with its two neighbouring solids. In rev-vdW-DF2's tests of this slab with Cl, CO and an adatom, a finer k-mesh than the energies' moved an energy of adsorption by up to 0.02 eV (1.8%), a wider cell (where the site was the same) by 0.03 eV (2.3%), and more held layers by 0.09 eV (7.4%), where the percentages are of those energies' mean size. Its outer atoms shift off their symmetric places, in patterns that lie within 0.02 eV a cell of one another. The film is taken to be this form of the crystal, though it may grow in another, or be amorphous.", "method": "Plane-wave PAW DFT in our DFT code. rev-vdW-DF2 made the structures and vibrations, from starts that learned potentials proposed, and r²SCAN+rVV10, optB88-vdW and RPBE are single points on those structures. optB88-vdW is close kin to rev-vdW-DF2, so their agreement shows little. RPBE has no dispersion, so it binds large fragments too weakly, to the slab and to each other. A star marks what is adsorbed. Energies are electronic, with no zero-point energy unless they say so. PET-MAD ran with D3 dispersion. The slab is Mo24Si60, with its lowest 48 atoms held, in a cell of 1.24 nm² by 25 Å, with a dipole correction. Its k-mesh is 2×2 shifted for structures and 3×3 for energies, which are extrapolated from a Gaussian smearing of 0.2 eV. Each energy had a search for lower electronic states. rev-vdW-DF2's also tested for a magnet, and the other methods have spin only where it found one. In a bond or a structure the slab's atoms are marked (s) and the layer's (l), and z is from the slab's highest atom under the layer alone. Atoms count as bonded within 1.22 times the sum of their covalent radii plus 0.1 Å, and hollows of different stacking aren't told apart. Wavenumbers are with the slab held still, so by the reduced mass the stretch of a bond to one of its atoms is too low, by up to about half where that atom is much the lighter. The layer is held still too, so the stretch of a heavy atom's bond to one of its light atoms can be several times too low. The layer's copies are spectators, and whatever the equation names is added to them. Every structure has that same count, which stay whole on the slab but are arranged anew, and its energy is taken against the layer alone, as its own search arranged it, which needn't be the lowest way. What is added can squeeze the spectators into the rest of a small cell, which can cost more than on a wide face at this coverage. Only a metal atom that is added, bare or in a complex, may bond to spectators, and not if one of its ligands is their like. Any other bond to one counts as another species, and so as another step. Whether such a layer would form, or last at a process's temperature, isn't tested here.", "the_layer_alone_in_rev-vdW-DF2": {"copies_by_their_bonds": {"O to 2 Si": 9, "O to 1 Mo and 2 Si": 6}, "it_rebuilds_the_face": "It moves atoms of the slab by up to about 1.5 Å."}, "known_errors": ["Against 9 binding energies of H, O and small molecules on Ru, Rh and Ir, derived from measurements, the mean absolute error was 0.33 eV (29% of the mean size) in rev-vdW-DF2, 0.49 (43%) in r²SCAN+rVV10, 0.33 (29%) in optB88-vdW and 0.29 (25%) in RPBE. In rev-vdW-DF2, all of them were too strong. RPBE's error is mostly that of NH₃ and two alkanes, which it binds too weakly or not at all. In rev-vdW-DF2, 7 differences between them of over 0.2 eV (0.61 on average) were 25% off, and 100% had the right sign. So rev-vdW-DF2 missed our pass mark (0.2 eV and 25%, with differences under 50% off and 85% right in sign). Trends between faces are barely tested. No measured case had a halogen, a precursor or a large ligand, or was on Mo or a compound.", "In all 26 whole reactions that were checked against tabulated enthalpies (of metal halides, carbonyls and RuO₄), all four methods put the way from the gaseous precursor to the film too far uphill, by a mean 1.6 to 1.9 eV a molecule (47% to 57% of the mean size). Their spread doesn't show this error, and how it's shared among the steps is unknown.", "That check is of clean faces. Among spectators only two values were checked, water's binding among O on Ru and CO's barrier to burning among O on Rh (with 0.44 of a layer, against the measured 0.5), and the mean absolute error was 0.18 eV (20% of the mean size) in rev-vdW-DF2, 0.33 (37%) in r²SCAN+rVV10, 0.18 (21%) in optB88-vdW and 0.27 (30%) in RPBE. These are too few for a pass.", "A lower arrangement may exist. A fragment that is no step's reactant has seldom had such a start.", "Of 161 random states and tops on covered faces, a search twice as long from another seed found one lower by over 0.1 eV for 29 (18%), by 1.12 eV at most, and only a higher one for 25. It found one for 1 of the 2 that had none.", "In 14 random cases with no spin in the narrower cells, VASP's r²SCAN+rVV10 gave the saddles' heights over their two ends within 0.008 eV of this program's on average (1.0% of their mean size), and 0.04 eV at worst."], "search": "The learned potential PET-MAD relaxed 56 starts, and then 64 changes to the lowest. Some were set aside, as it bonded to a spectator (20 starts); one of the slab's atoms left its site (7 starts); it broke up (6 starts). Another learned potential relaxed the lowest again. DFT relaxed 3 of the proposed structures.", "reaction": "MoOBr(g) → MoOBr*", "its_energy_eV": {"covered": {"rev-vdW-DF2": -4.01, "r²SCAN+rVV10": -4.3, "optB88-vdW": -3.75, "RPBE": -2.45, "range": "1.85 eV, 51% of their mean size (0.55 eV without RPBE)", "signs": "agree"}, "clean": {"rev-vdW-DF2": -5.78, "r²SCAN+rVV10": -5.83, "optB88-vdW": -5.66, "RPBE": -4.61}}, "rise_from_the_clean_face_eV": {"rev-vdW-DF2": 1.77, "r²SCAN+rVV10": 1.53, "optB88-vdW": 1.92, "RPBE": 2.16, "range": "0.63 eV, 34% of their mean size (0.39 eV without RPBE)", "signs": "agree"}, "in_rev-vdW-DF2": {"bonded": "Mo to 2 Mo and 5 Si; O to 1 Si", "bonded_on_the_clean_face": "Mo to 2 Mo and 5 Si; O to 1 Si", "bonds_to_the_slab_Å": {"Mo1–Si(s)": [2.46, 2.47, 2.55, 2.74, 3.04], "Mo1–Mo(s)": [3.33, 3.43], "O3–Si(s)": [1.67]}, "own_bonds_Å": {"Mo1–Br2": 2.45, "Mo1–O3": 1.91}, "bader_charge_e": -0.78, "bader_charges_e": {"Mo1": 0.89, "Br2": -0.37, "O3": -1.3}, "work_function_eV": {"the_layer_alone": 5.82, "with_it": 5.92}, "to_the_nearest_spectators_Å": ["O3–O(l) 2.64", "O3–O(l) 2.72", "Mo1–O(l) 3.13"], "structure_Å": "Mo1 0.00 0.00 0.33; Br2 1.38 -0.61 2.26; O3 -1.62 0.73 1.01; Si(s) 0.13 0.23 -2.40; Mo(s) -0.73 2.57 -1.83; Mo(s) 2.45 -0.59 -1.85; Si(s) 1.95 1.38 -0.30; Si(s) -1.53 -1.32 -1.23; Si(s) -2.36 1.91 0.09; Si(s) 0.71 -2.18 -0.57; O(l) -3.96 1.24 -0.12; O(l) -2.36 3.34 0.96; O(l) 1.10 2.83 -0.40"}, "notes_on_the_results": {"doubts": ["MoOBr*, with the layer, moves an atom of the slab by about 1.67 Å, so it doesn't simply lie on the face as that was cut."]}, "run_times": ["a search for a fragment's layers with the learned potential PET-MAD (105 atoms): 2,355 s on 16 vCPUs (AMD EPYC).", "anneals by molecular dynamics, and relaxations with a learned potential, and not DFT (99 atoms): 109 s on one shared H100.", "relaxations with a learned potential, and not DFT, 2 runs (99 to 102 atoms): 1 to 3 s each on one shared H100.", "rev-vdW-DF2 relaxation of a slab in our DFT code, 8 runs (99 to 102 atoms): 56 to 325 s each on 16 vCPUs (AMD EPYC, Intel Xeon).", "rev-vdW-DF2 single point on a slab in our DFT code, with a search for lower electronic states, 3 runs (99 to 102 atoms): 24 to 356 s each on 16 vCPUs (AMD EPYC, Intel Xeon).", "a search for a fragment's poses with the learned potential PET-MAD (87 atoms): 553 s on 16 vCPUs (AMD EPYC).", "a search for a fragment's poses among spectators with the learned potential PET-MAD (102 atoms): 645 s on 16 vCPUs (Intel Xeon).", "r²SCAN+rVV10 single point on a slab in our DFT code, with a search for lower electronic states, 2 runs (99 to 102 atoms): 122 to 129 s each on 16 vCPUs (AMD EPYC).", "optB88-vdW single point on a slab in our DFT code, with a search for lower electronic states, 2 runs (99 to 102 atoms): 39 to 117 s each on 16 vCPUs (AMD EPYC).", "RPBE single point on a slab in our DFT code, with a search for lower electronic states, 2 runs (99 to 102 atoms): 28 to 72 s each on 16 vCPUs (AMD EPYC, Intel Xeon).", "rev-vdW-DF2 force constants of an adsorbate by finite differences in our DFT code (102 atoms): 267 s on 16 vCPUs (AMD EPYC)."]}